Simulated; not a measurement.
{"formula": "Y2Ni2B2CN", "space_group": "P4mm", "property": "optical response and colour of a metal", "method": {"name": "r²SCAN", "program": "dft", "known_error": "In our tests on 21 metals, its reflectance near 633 nm missed the measured one by 4 percentage points in the median, but by 19 to 28 in copper, TiN and AuAl₂, and in an earlier test by 38 in VN."}, "notes": ["The spectrum is that of independent particles, without local fields or spin–orbit coupling. The free electrons' damping isn't calculated, but taken as 0.1 eV. The transitions between bands are smeared by 0.1 eV, and their lifetimes, which would smooth peaks and dips, are left out.", "A reflectance is a flat surface's at normal incidence, and the colour is that of its mirror reflection in daylight. They and ε are means over polarisations. The film is free-standing and has that mean ε, and the sunlight is AM1.5G. The sphere is far smaller than the wavelength, and a value for a range is a mean over photon energy.", "The lowest plasmon is taken as the first energy at which ε₁ rises through zero with an ε₂ under 2, or under 5 if that zero is sharp. The strongest peak of energy loss can lie far higher. Over 8 eV ε₁ often grazes zero, so the plasmon can be many eV wide, and another zero could have counted. Its energy hasn't been tested against measurement."], "structure": {"cell": {"a": 3.52, "c": 7.551}, "sites": [["Y", "1a", 0, 0, 0], ["Y", "1b", 0.5, 0.5, 0.3304], ["Ni", "2c", 0.5, 0, 0.6712], ["B", "1a", 0, 0, 0.5159], ["B", "1b", 0.5, 0.5, 0.823], ["C", "1a", 0, 0, 0.3177], ["N", "1b", 0.5, 0.5, 0.015]], "relaxed_in": "r²SCAN", "starting_structure": "a calculated one from the Open Quantum Materials Database"}, "values": {"unscreened_plasma_energy_of_free_electrons_eV": 4.01, "least_unscreened_plasma_energy_over_polarisations_eV": 3.85, "polarisation_of_plasmon_and_onset": "along c", "lowest_plasmon_eV": 9.75, "interband_onset_eV": null, "reflectance_percent": {"450 nm": 43, "550 nm": 42, "633 nm": 44, "650 nm": 45}, "permittivity_at_633_nm": {"ε1": 1.2, "ε2": 13}, "interband_ε2": {"0.5 eV": 27, "0.75 eV": 17, "1 eV": 15, "1.25 eV": 19, "1.5 eV": 16, "2 eV": 12, "3 eV": 8.6, "5 eV": 4.9}, "colour_CIELAB": {"L*": 71, "a*": 1, "b*": 0, "C*": 1}, "sunlight_absorbed_by_an_opaque_piece_percent": 50, "daylight_through_a_10_nm_film_percent": 35, "width_of_hyperbolic_range_eV": 0.0, "absorption_of_a_small_sphere_in_water_um2_per_um3": {"400 to 700 nm": 21, "700 to 1350 nm": 8.6}, "mean_interband_ε2_from_800_to_2500_nm": 18}, "ground_state": {"method": "r²SCAN", "program": "dft", "energy_above_hull_meV_per_atom": 3, "magnetic_order": "none"}, "notes_on_the_results": {"notes": ["The free electrons' plasma energy is 4.01 eV (3.8 across c and 4.3 along c). The plasmon is given for light polarised along c, where the crystal conducts best. That polarisation's ε₁ first rises through zero at 0.83 eV, but with an ε₂ of 8.2 that is too damped to count as a plasmon. The lowest zero that is sharp, or has little loss, is the plasmon at 9.75 eV.", "Up to 8 eV, the mean ε₂ of the transitions between bands has a local peak of 20 at 1.3 eV. For light polarised along c, the ε₂ of the transitions between bands is already over 1 at 0.3 eV, the lowest energy that is looked at, so no onset is given. A clear window, in which it stays under 1 just above the plasmon, is looked for only where the plasmon lies under 5 eV.", "At 633 nm, by axis, ε is 1.6 + 11i across c and 0.28 + 17i along c. Depending on the polarisation, it reflects 41% across c and 51% along c, a contrast of 10 points.", "The absorption of a small sphere of it in water has no strong, clear peak between 0.5 and 5 eV, but rises to 53 μm² per μm³ by 5 eV. The sphere's plasmon needs ε₁ near −3.5 and a small ε₂.", "From 2.29 eV to 3.93 eV, ε₁ is negative for one polarisation and positive for another, and that is the widest of several such stretches. But to count as hyperbolic it has to be larger in size than ε₂ in both, and no such range is 0.05 eV wide. Within that stretch it comes nearest at 3.64 eV, where ε is 2.3 + 5.5i across c and −2.2 + 7.8i along c."]}, "run_times": {"this_property": ["r²SCAN single point with independent-particle optics (8 atoms, 576 k-points, 89 bands, k·p interpolation between the k-points): 56 s on 4 vCPUs (AMD EPYC)."]}}